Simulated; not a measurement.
{"guest": "Pd", "face": "Al₃Ti(110)", "about": "Pd in place of Al, from the face inwards. That bears on whether it gathers at the face of a growing film of Al3Ti, or is buried in it. The face was cut from the crystal with a = 3.83, c = 8.61 Å, with Al outermost.", "method": "Plane-wave PAW DFT in VASP 6.6.1, with its usual datasets at 450 eV. rev-vdW-DF2 made the structures, from the proposals of the learned potential PET-MAD. RPBE, BEEF-vdW and r²SCAN+rVV10 are single points on those, with all lengths scaled to each one's own lattice. The face is an ideal one, in a small cell with no other defect, and energies are electronic unless they say otherwise. The slab is Al42Ti12, 10.8 Å thick with its lowest 18 atoms held, in a cell of 0.70 nm² by 24.3 Å. Its k-mesh is 3×3 for structures and 4×4 shifted for energies, which are extrapolated from a Gaussian smearing of 0.2 eV, and have a dipole correction. The slab's runs have no spin, and each state was tested for a magnet from one start in rev-vdW-DF2. Against rev-vdW-DF2's, lengths are +1.0% in RPBE, +0.1% in BEEF-vdW, -0.4% in r²SCAN+rVV10. The guest is counted from solid Pd, and the atom that it replaces from solid Al, which needn't be in equilibrium with this compound.", "search": "One Al atom was replaced in each of 4 of its planes, which belong to 2 unlike sublattices. Energies are compared within each. At each site, PET-MAD relaxed 32 starts up to 1.5 Å off the site, and DFT the lowest one or two that stayed within 2.4 Å of it and left the other atoms on theirs. Any structure in which whole planes of the film had slid was set aside, even if lower, since these values are for the unfaulted film. The guest may be lower between the atoms, on top of the face, or where a neighbour has filled the site, none of which is sought here, and nor is any barrier.", "known_errors": ["Our check against measurements, mostly quoted ones, had only lone atoms in pure metals, with no halogen and only two on a lattice site. It added the interstitials' zero-point energies. For the deepest H's energy against the enthalpy of solution in the bulk, in 14 cases (H), rev-vdW-DF2 was off by a mean 0.11 eV (24% of their mean size), and by 21% in the changes between them, which met our mark. The first figure is 42% in RPBE, 52% in BEEF-vdW and 23% in r²SCAN+rVV10. For the face's state against the deepest, beside the enthalpy of segregation, in 15 cases (C, S, Si and H), rev-vdW-DF2 was off by a mean 0.29 eV (23% of their mean size), and by 56% in the changes between them, which missed our mark. The first figure is 25% in RPBE, 25% in BEEF-vdW and 30% in r²SCAN+rVV10. Those on a lattice site were off by 0.70 eV (50%) and 0.75 eV (79%), against measurements that we had marked beforehand as weak.", "In random samples, the differences between a case's states and tops moved by a mean 0.01 eV (1% of their mean size) and at most 0.10 eV, in 174 cases, with two more k-points each way in rev-vdW-DF2. Lone atoms' formation energies then moved by a mean 0.01 eV (1% of their mean size) and at most 0.14 eV, in 171 cases. The Bader charges' grid wasn't tested.", "Our DFT code, a second code with its own datasets, differed on the energies between states and tops by a mean 0.02 eV (1% of their mean size) and at most 0.14 eV, in 122 cases, and in r²SCAN+rVV10 by a mean 0.02 eV (1% of their mean size) and at most 0.15 eV, in 122 cases. It didn't repeat the formation energies.", "On lattice sites, a larger slab moved those differences in rev-vdW-DF2 by a mean 0.11 eV (13% of their mean size) and at most 0.53 eV, in 18 cases, and the formation energies by a mean 0.09 eV (5% of their mean size) and at most 0.59 eV, in 20 cases.", "Between the atoms, a larger slab moved those differences in rev-vdW-DF2 by a mean 0.08 eV (4% of their mean size) and at most 0.37 eV, in 9 cases, and the formation energies by a mean 0.05 eV (4% of their mean size) and at most 0.20 eV, in 9 cases.", "With three times the starts, on the same potential, 1 of 119 states and 1 of 15 tops were new or over 0.05 eV lower."], "sites": [{"site_under_the_outermost_atoms_Å": 0.0, "sublattice": "A", "the_guest_lies": "in the site", "formation_energy_eV": {"rev-vdW-DF2": -0.3, "RPBE": -0.46, "BEEF-vdW": -0.38, "r²SCAN+rVV10": -0.22, "range": "0.24 eV, 71% of their mean size", "signs": "agree"}, "energy_over_that_at_5.4_Å_eV": {"rev-vdW-DF2": -0.1, "RPBE": -0.25, "BEEF-vdW": -0.3, "r²SCAN+rVV10": -0.12, "range": "0.20 eV, 104% of their mean size", "signs": "agree"}, "in_rev-vdW-DF2": {"move_off_the_site_Å": 0.08, "height_over_the_clean_face's_outermost_atoms_Å": -0.08, "nearest_neighbours_Å": {"Al": [2.55, 2.64, 2.64, 2.69, 2.69], "Ti": [2.83, 2.83]}, "bader_charge_e": -1.62, "largest_move_of_a_film_atom_Å": 0.08, "it_and_its_neighbours_Å": "Pd 0.00 0.00 -0.08; Al 0.00 0.00 -2.62; Al -2.33 -1.24 0.02; Al 2.33 1.24 0.02; Al -2.18 1.23 -1.08; Al 2.18 -1.23 -1.08; Ti -0.20 -2.56 -1.28; Ti 0.20 2.56 -1.28"}}, {"site_under_the_outermost_atoms_Å": 1.1, "sublattice": "B", "the_guest_lies": "in the site", "formation_energy_eV": {"rev-vdW-DF2": -0.15, "RPBE": -0.18, "BEEF-vdW": -0.1, "r²SCAN+rVV10": -0.04, "range": "0.14 eV, 119% of their mean size", "signs": "agree"}, "energy_over_that_at_4.0_Å_eV": {"rev-vdW-DF2": -0.67, "RPBE": -0.63, "BEEF-vdW": -0.68, "r²SCAN+rVV10": -0.68, "range": "0.05 eV, 8% of their mean size", "signs": "agree"}, "in_rev-vdW-DF2": {"move_off_the_site_Å": 0.04, "height_over_the_clean_face's_outermost_atoms_Å": -1.15, "nearest_neighbours_Å": {"Al": [2.68, 2.68, 2.68, 2.68, 2.92, 2.93, 2.93, 2.93], "Ti": [2.81, 2.81, 2.9]}, "bader_charge_e": -1.67, "largest_move_of_a_film_atom_Å": 0.12, "it_and_its_neighbours_Å": "Pd 0.00 0.00 -1.15; Al -2.13 1.18 -0.01; Al 0.22 2.42 -0.01; Al -0.22 -2.42 -0.01; Al 2.13 -1.18 -0.01; Ti -2.48 -1.32 -1.27; Ti 2.48 1.31 -1.27; Ti 0.00 0.00 -4.05; Al 0.21 2.50 -2.66; Al -2.19 1.23 -2.66; Al 2.19 -1.23 -2.66; Al -0.21 -2.50 -2.66"}}, {"site_under_the_outermost_atoms_Å": 4.0, "sublattice": "B", "the_guest_lies": "in the site", "formation_energy_eV": {"rev-vdW-DF2": 0.51, "RPBE": 0.45, "BEEF-vdW": 0.58, "r²SCAN+rVV10": 0.64, "range": "0.19 eV, 35% of their mean size", "signs": "agree"}, "in_rev-vdW-DF2": {"move_off_the_site_Å": 0.08, "height_over_the_clean_face's_outermost_atoms_Å": -3.88, "nearest_neighbours_Å": {"Al": [2.76, 2.76, 2.77, 2.77, 2.88, 2.88, 2.89, 2.89], "Ti": [2.78, 2.8, 2.8, 2.83]}, "bader_charge_e": -1.59, "largest_move_of_a_film_atom_Å": 0.15, "it_and_its_neighbours_Å": "Pd 0.00 0.00 -3.88; Al 0.22 2.46 -2.65; Al -2.16 1.21 -2.65; Al 2.16 -1.21 -2.65; Al -0.21 -2.47 -2.65; Ti 0.00 0.00 -1.10; Ti 2.48 1.31 -4.03; Ti -2.47 -1.32 -4.03; Ti 0.00 0.00 -6.72; Al -2.16 1.22 -5.34; Al 0.21 2.47 -5.34; Al -0.20 -2.48 -5.34; Al 2.17 -1.23 -5.34"}}, {"site_under_the_outermost_atoms_Å": 5.4, "sublattice": "A", "the_guest_lies": "in the site", "formation_energy_eV": {"rev-vdW-DF2": -0.2, "RPBE": -0.21, "BEEF-vdW": -0.08, "r²SCAN+rVV10": -0.1, "range": "0.13 eV, 88% of their mean size", "signs": "agree"}, "in_rev-vdW-DF2": {"move_off_the_site_Å": 0.02, "height_over_the_clean_face's_outermost_atoms_Å": -5.37, "nearest_neighbours_Å": {"Al": [2.66, 2.67, 2.67, 2.71, 2.79, 2.79, 2.83, 2.83], "Ti": [2.88, 2.88, 2.91, 2.91]}, "bader_charge_e": -1.94, "largest_move_of_a_film_atom_Å": 0.09, "it_and_its_neighbours_Å": "Pd 0.00 0.00 -5.37; Al 0.00 0.00 -2.72; Al 2.35 1.25 -5.35; Al -2.36 -1.25 -5.35; Al 0.00 0.00 -8.08; Al 0.21 2.45 -6.70; Al -0.21 -2.45 -6.70; Al 2.15 -1.21 -4.00; Al -2.15 1.21 -4.00; Ti 2.23 -1.26 -6.68; Ti -2.23 1.26 -6.68; Ti -0.21 -2.56 -4.00; Ti 0.21 2.56 -4.00"}}], "run_times": ["rev-vdW-DF2 single points on a crystal at several volumes in VASP, 3 runs (1 to 4 atoms): 364 to 546 s each on 16 vCPUs (AMD EPYC).", "RPBE single points on a crystal at several volumes in VASP, 3 runs (1 to 4 atoms): 19 to 60 s each on 16 vCPUs (AMD EPYC).", "BEEF-vdW single points on a crystal at several volumes in VASP, 3 runs (1 to 4 atoms): 225 to 553 s each on 16 vCPUs (AMD EPYC, Intel Xeon).", "r²SCAN+rVV10 single points on a crystal at several volumes in VASP, 3 runs (1 to 4 atoms): 84 to 242 s each on 16 vCPUs (AMD EPYC).", "a search with the learned potential PET-MAD, 5 runs (54 atoms): 27 to 76 s each on 16 vCPUs (AMD EPYC, Intel Xeon).", "rev-vdW-DF2 relaxation of a slab in VASP, with the learned potential PET-MAD choosing the steps, 7 runs (54 atoms): 398 to 1,159 s each on 16 vCPUs (AMD EPYC).", "rev-vdW-DF2 single point on a slab in VASP, with Bader's charges by critic2, 5 runs (54 atoms): 319 to 1,061 s each on 16 vCPUs (AMD EPYC, Intel Xeon).", "RPBE, BEEF-vdW and r²SCAN+rVV10 single points on a slab in VASP, 5 runs (54 atoms): 1,744 to 2,768 s each on 16 vCPUs (AMD EPYC).", "rev-vdW-DF2 test for spin in VASP, 5 runs (54 atoms): 898 to 1,623 s each on 16 vCPUs (AMD EPYC, Intel Xeon)."]}